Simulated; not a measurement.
{"formula": "Rb2NaInCl6", "space_group": "Fm-3m", "property": "Bader charges", "method": {"name": "r²SCAN+rVV10, with Bader's analysis of the density", "program": "our DFT code", "known_error": "In our tests on over 100 crystals, our DFT code's and VASP's mean charges of an element differed by 0.01 e in the median, and by about 0.3 e at most, in perchlorates, where our DFT code's match a calculation with all the electrons."}, "notes": ["A Bader charge is not an oxidation state: in a salt it's usually smaller, and in an alloy it also counts how the atoms share the space.", "Our own script averages the atoms' charges, and gives any maximum of the density on a bond between two like atoms of a non-metal or metalloid to those atoms.", "The remaining notes are on the crystal's structure and ground state.", "The gap of a halide in r²SCAN+rVV10 is typically 25 to 35% too narrow, by our tests."], "structure": {"cell": {"a": 10.342}, "sites": [["Rb", "8c", 0.25, 0.25, 0.25], ["Na", "4a", 0, 0, 0], ["In", "4b", 0.5, 0.5, 0.5], ["Cl", "24e", 0.2578, 0, 0]], "relaxed_in": "r²SCAN+rVV10", "starting_structure": "a calculated one from the Materials Project"}, "values": {"mean_charges_e": {"Rb": 0.89, "Na": 0.88, "In": 1.77, "Cl": -0.74}, "mean_basin_volumes_Å3": {"Rb": 29.6, "Na": 8.3, "In": 13.1, "Cl": 32.7}}, "ground_state": {"method": "r²SCAN+rVV10", "program": "our DFT code", "energy_above_hull_meV_per_atom": 7, "magnetic_order": "none"}, "notes_on_the_results": {"notes": ["The remaining notes are on the crystal's structure and ground state.", "The crystal lies 7 meV per atom above another structure of this formula, one from Alexandria in space group P2_1/c."]}, "run_times": {"this_property": ["Our DFT code, r²SCAN+rVV10 single point with Bader charges (10 atoms, 5×5×5 k-mesh): 15 s on 4 vCPUs (Intel Xeon)."]}}